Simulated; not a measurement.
{"property": "formation energy and charge levels of a defect in a 2D semiconductor or insulator", "host": "monolayer PtSe₂ (1T)", "formula": "PtSe2", "defect": "H on a site of Se", "symbol": "H_Se", "series": ["Atoms on a site of Se, in monolayer PtSe₂, with what is put in changing", "Monolayers with H on the site of an anion, with the host changing"], "method": "Plane-wave PAW DFT in our DFT code, on a free-standing monolayer that repeats only in its plane, with no symmetry and no vibrations. r²SCAN+rVV10 made 64 rough relaxations in a cell of 36 sites at one k-point, from different sites, remade bonds, random moves and net spins, and from the lowest neutral shapes among 120 relaxations in the learned potential PET-MAD and in another. r²SCAN+rVV10 relaxed the lowest few at each charge in the main cell of 75 sites at Γ, and HSE06, which has no dispersion here, relaxed the lowest few of those, and each charge's shape at the next. r²SCAN+rVV10 also tried HSE06's lowest. rev-vdW-DF2 relaxed only r²SCAN+rVV10's lowest, or failing that HSE06's. Each of these three functionals has its own lattice, which is held. Forces were brought under 0.025 eV/Å. The charges from −2 to +2 were tried. The screened hybrid is a single point on HSE06's structure. It is r²SCAN with a share of exact exchange that follows the sheet's calculated screening, from 6% at short range to 100% at long range. Spin–orbit coupling is only in the values that name it, which are single points with any moment along the normal. Each listed charge's lowest state in the main cell was tested by our DFT code's search for lower electronic states. A charged cell is corrected to a lone defect by our own form of the dielectric-slab correction (after Komsa and others, Phys. Rev. X 4, 031044), with r²SCAN+rVV10's static polarisabilities and the far atoms' potentials.", "lab_check_and_known_error": "This kind missed its lab check for levels, sites and ionisation energies, and passed it for the type of doping. The levels were measured by tunnelling in Mo and W dichalcogenides on substrates, while these sheets are free, and are themselves uncertain by 0.1 to 0.35 eV. With spin–orbit shifts added, HSE06's one-electron levels missed 21 measured depths by 0.30 eV on average (14% of the gap, against a mark of 10%), mostly by being shallower, and ordered 87% of clearly different pairs rightly. Its charge transition levels missed 12 by 0.29 eV (15%), the screened hybrid's by 0.27 (14%), and both ordered only 55% rightly. HSE06 had the measured type of doping in 24 of 26 cases, and the site, shape or spin in 10 of 14, some of them measured on thicker crystals, and two hosts' ionisation energies missed by 3% on average. Before doubtful measurements were set aside those were 25 of 29, 10 of 15 and, for three hosts, 6%. No formation energy was checked against a measurement. In r²SCAN+rVV10, and mostly in Mo and W dichalcogenides, a cell about twice as large moved formation energies and levels by 0.02 eV on average (under 1% of the mean energy or gap), though a shallow carrier's can move by 0.2. In that functional VASP repeated 49 formation energies to 0.02 eV on average (0.7% of their mean size), and 99 levels to under 0.01 eV (0.3% of the gap). In 59 cases from across this kind, a search with three times the starts found an HSE06 state that was over 0.1 eV lower (4% of a typical gap) at 10 of 195 charges, by up to 0.85 eV, though at none in a Mo or W dichalcogenide.", "definitions": "A defect counts as named while its guests stay near their sites and no other atom leaves its own by most of a bond. Other defects of the same atoms, such as swaps, weren't searched in full. Charge transition levels are thermodynamic, between the lowest shapes and spins found at each charge, and include the weakly screened energy of charging a sheet in vacuum. Of the band gaps, only the screened hybrid's and G₀W₀'s have that energy too, so a level just beyond another method's edge (a negative depth) can be inside a free sheet's gap. The screened hybrid's depths can be a few tenths of an eV too large, as its gap is mostly wider than G₀W₀'s and lacks spin–orbit coupling. A substrate or a dielectric would narrow the gap, and make donors and acceptors shallower. A carrier spreads over the cell if its mean weight on the outer half of the atoms is over 60% of that on all. A charge that is only such a carrier isn't counted, and a method that doesn't hold a charge has no value for its levels. A defect that is positive at mid-gap acts as a donor, and one that is negative as an acceptor, while a neutral one may still be a deep trap. There two charges are given where a level lies within 0.1 eV, and a neutral defect's spread carrier counts as given up. The screening length is 2π times the in-plane polarisability. One-electron levels are Kohn–Sham eigenvalues above that method's valence band, aligned by the far atoms with no charge correction. They're among the ten bands on either side of the last filled one, less those that spread over the cell. Without spin or spin–orbit coupling each holds two electrons. HSE06's solid reservoirs have r²SCAN+rVV10's cells, which are scaled to its own minimum unless they hold layers, chains or molecules. In a limit that is rich in one of the host's elements, the monolayer sets the other's, and no further compound is considered. A method in which the monolayer is unstable against its elements has no such limits. Heights count from the bent sheet, and nearest atoms are in Å from the defect's middle, with z along the normal. Moments are Hirshfeld's. A small v is a vacancy.", "notes": ["HSE06 suits metals poorly, so its formation energies that rest on metallic Pt are less sure, though the levels don't rest on that. In HSE06, r²SCAN+rVV10 and rev-vdW-DF2 that metal has a cohesion of about 4.9, 6.1 and 5.9 eV an atom.", "H_Se(-1) has another spin within 0.05 eV in HSE06, so its spin is undecided.", "H_Se(-1) has opposed moments in HSE06, which favours them, so it may be a broken-symmetry stand-in for the true spin state. Its largest moment is 0.4 μB there, and 0.3 in r²SCAN+rVV10.", "At the charge +2, r²SCAN+rVV10 didn't hold a further hole at the defect.", "In HSE06 the level to the charge -2 lies well inside the conduction band, and isn't listed."], "host_values": {"lattice_constants_Å": {"HSE06": [3.692], "r²SCAN+rVV10": [3.684], "rev-vdW-DF2": [3.719]}, "bonds_in_HSE06_Å": {"Pt–Se": [2.5]}, "band_gap_eV": {"HSE06": 1.98, "screened hybrid": 2.47, "r²SCAN+rVV10": 1.57, "rev-vdW-DF2": 1.3, "r²SCAN+rVV10 with spin–orbit coupling": 1.4, "G₀W₀ from r²SCAN, on HSE06's structure": 2.35}, "valence_band_from_the_vacuum_eV": {"HSE06": -6.13, "screened hybrid": -6.44, "r²SCAN+rVV10": -5.95, "rev-vdW-DF2": -5.86, "r²SCAN+rVV10 with spin–orbit coupling": -5.75}, "static_screening_length_in_r²SCAN+rVV10_Å": 45.9, "formation_energy_eV_per_formula_unit": {"HSE06": -1.55, "r²SCAN+rVV10": -1.06, "rev-vdW-DF2": -0.88}}, "formation_energy_when_neutral_eV": {"caution": "Some of these results are doubtful; see the notes after them.", "from H₂ gas and solid Se (P3_121)": {"HSE06": 1.95, "r²SCAN+rVV10": 1.94, "rev-vdW-DF2": 1.81}, "on the two limits": "They are lower bounds, since a guest's own compounds with the host's elements may form first, which can raise them by several eV.", "Pt-rich, with H from H₂ gas": {"HSE06": 1.17, "r²SCAN+rVV10": 1.41, "rev-vdW-DF2": 1.37}, "Se-rich, with H from H₂ gas": {"HSE06": 1.95, "r²SCAN+rVV10": 1.94, "rev-vdW-DF2": 1.81}, "notes_on_the_results": {"caution": ["The defect overlaps its images, so this value depends on the cell's size. In r²SCAN+rVV10 it moves by +0.15 eV from Γ to the zone's boundary."]}}, "charge_with_the_Fermi_level_at_mid_gap": {"HSE06": "0", "screened hybrid": "0", "r²SCAN+rVV10": "0", "rev-vdW-DF2": "0"}, "charges_stable_within_the_gap": {"HSE06": [1, 0, -1], "screened hybrid": [1, 0, -1]}, "charge_transition_levels": [{"transition": "(+1/0)", "from_the_vacuum_eV": {"HSE06": -5.57, "screened hybrid": -5.59, "r²SCAN+rVV10": -5.56, "rev-vdW-DF2": -5.56, "r²SCAN+rVV10 with spin–orbit coupling": -5.56}, "above_the_valence_band_eV": {"HSE06": 0.57, "screened hybrid": 0.85, "r²SCAN+rVV10": 0.39, "rev-vdW-DF2": 0.31, "r²SCAN+rVV10 with spin–orbit coupling": 0.19}, "below_the_conduction_band_eV": {"HSE06": 1.41, "screened hybrid": 1.62, "r²SCAN+rVV10": 1.18, "rev-vdW-DF2": 1.0, "r²SCAN+rVV10 with spin–orbit coupling": 1.21}}, {"transition": "(0/-1)", "from_the_vacuum_eV": {"HSE06": -4.85, "screened hybrid": -4.85, "r²SCAN+rVV10": -4.75, "rev-vdW-DF2": -4.72, "r²SCAN+rVV10 with spin–orbit coupling": -4.73}, "above_the_valence_band_eV": {"HSE06": 1.28, "screened hybrid": 1.6, "r²SCAN+rVV10": 1.2, "rev-vdW-DF2": 1.14, "r²SCAN+rVV10 with spin–orbit coupling": 1.02}, "below_the_conduction_band_eV": {"HSE06": 0.7, "screened hybrid": 0.88, "r²SCAN+rVV10": 0.38, "rev-vdW-DF2": 0.16, "r²SCAN+rVV10 with spin–orbit coupling": 0.37}}], "agreement_of_the_methods": "HSE06, r²SCAN+rVV10 and rev-vdW-DF2 agree on the sign of the formation energy from the elements, and span 0.14 eV, or 7% of the largest. HSE06, screened hybrid, r²SCAN+rVV10 and rev-vdW-DF2 agree on its charge at mid-gap. From the vacuum, the 4 functionals' (+1/0) levels span 0.03 eV, or 2% of HSE06's gap. From the vacuum, the 4 functionals' (0/-1) levels span 0.13 eV, or 7% of HSE06's gap.", "states": [{"charge": 1, "method": "HSE06", "net_spin_μB": 0, "structure": "One H lies 0.41 Å inwards and 0.66 Å sideways from a site of Se, with 1 Pt at 1.63 Å. From it, that site's other neighbours are 2 Pt at 2.67 Å.", "Bader_charges_e": ["H -0.11"], "one_electron_levels_in_the_gap_eV": {"HSE06": ["1.17: empty, 58% on Se, 36% on Pt, 5% on H", "1.51: empty, 56% on Se, 41% on Pt"], "r²SCAN+rVV10 with spin–orbit coupling": ["0.61 (×2): empty", "0.91 (×2): empty"]}, "charge_correction_eV": 0.71, "nearest_atoms": ["H 0.00 0.00 0.85", "Pt -1.18 0.69 -0.04", "Pt 0.55 -2.44 -0.08", "Pt 2.39 0.75 -0.08", "Se -1.28 -1.41 -1.38", "Se 0.58 1.82 -1.38", "Se -3.06 -0.34 1.27", "Se -1.23 2.82 1.27", "Se 2.40 -1.38 -1.37", "Se 2.37 -3.45 1.29", "Se 4.18 -0.32 1.29", "Se -1.25 -3.48 1.27", "Se 2.39 2.83 1.27"]}, {"charge": 0, "method": "HSE06", "net_spin_μB": 1, "structure": "One H lies 0.32 Å inwards and 0.84 Å sideways from a site of Se, with 1 Pt at 1.58 Å. From it, that site's other neighbours are 2 Pt at 2.81 and 2.86 Å.", "largest_moments_μB": ["Se 0.35", "Pt 0.34"], "Bader_charges_e": ["H -0.06"], "one_electron_levels_in_the_gap_eV": {"HSE06": ["0.56: up, filled, 64% on Se, 33% on Pt", "1.36: up, empty, 56% on Se, 41% on Pt", "1.30: down, empty, 57% on Se, 39% on Pt", "1.88: down, empty, 56% on Se, 42% on Pt"], "r²SCAN+rVV10 with spin–orbit coupling": ["0.47: filled", "0.80: empty", "0.88: empty", "1.20: empty"]}, "nearest_atoms": ["H 0.00 0.00 0.96", "Pt -1.10 0.64 0.02", "Pt 0.73 -2.52 -0.05", "Pt 2.59 0.66 -0.07", "Se 0.73 1.70 -1.29", "Se -1.11 -1.47 -1.31", "Se -1.10 2.77 1.29", "Se -2.96 -0.40 1.30", "Se 2.56 -1.46 -1.33", "Se 2.57 -3.53 1.30", "Se -1.10 -3.54 1.31", "Se 2.59 2.75 1.25", "Se 4.41 -0.38 1.25"]}, {"charge": -1, "method": "HSE06", "net_spin_μB": 0, "structure": "One H lies 0.32 Å inwards and 0.90 Å sideways from a site of Se, with 1 Pt at 1.56 Å. From it, that site's other neighbours are 2 Pt at 2.90 Å.", "largest_moments_μB": ["Se 0.37", "Se -0.37", "Pt -0.36", "Pt 0.36"], "Bader_charges_e": ["H -0.03"], "one_electron_levels_in_the_gap_eV": {"HSE06": ["0.58: up, filled, 64% on Se, 33% on Pt", "1.89: up, empty, 56% on Se, 42% on Pt", "0.58: down, filled, 64% on Se, 33% on Pt", "1.89: down, empty, 56% on Se, 42% on Pt"], "r²SCAN+rVV10 with spin–orbit coupling": ["0.53: filled", "0.59: filled", "1.26: empty", "1.31: empty"]}, "charge_correction_eV": 0.75, "nearest_atoms": ["H 0.00 0.00 0.98", "Pt 0.00 -1.25 0.04", "Pt -1.86 1.98 -0.05", "Pt 1.85 1.98 -0.05", "Se 1.81 -0.16 -1.26", "Se -1.81 -0.16 -1.26", "Se 1.85 -2.31 1.31", "Se -1.85 -2.31 1.31", "Se 0.00 3.00 -1.30", "Se -3.67 0.92 1.27", "Se 3.66 0.92 1.27", "Se -1.84 4.07 1.26", "Se 1.84 4.08 1.26"], "next_states_found": [{"higher_by_eV": {"HSE06": 0.04}, "net_spin_μB": 2, "structure": "One H lies 0.32 Å inwards and 0.88 Å sideways from a site of Se, with 1 Pt at 1.57 Å. From it, that site's other neighbours are 2 Pt at 2.88 Å."}]}], "run_times": ["r²SCAN+rVV10 single point in our DFT code (36 atoms): 16 s on 4 vCPUs (AMD EPYC).", "r²SCAN+rVV10 rough relaxations of the search, up to eight in turn, in our DFT code, 13 runs (36 atoms): 95 to 1,520 s each on 4 vCPUs (AMD EPYC, Intel Xeon).", "relaxations with a learned potential, and not DFT (36 atoms): 10 s on one shared H100.", "relaxations with the learned potential PET-MAD, and not DFT (36 atoms): 45 s on 16 vCPUs (Intel Xeon).", "r²SCAN+rVV10 single point in our DFT code, 6 runs (75 atoms): 33 to 166 s each on 16 vCPUs (AMD EPYC, Intel Xeon).", "r²SCAN+rVV10 relaxation in our DFT code, 8 runs (75 atoms): 82 to 445 s each on 16 vCPUs (AMD EPYC, Intel Xeon).", "HSE06 single point in our DFT code (75 atoms): 195 s on 16 vCPUs (AMD EPYC).", "HSE06 relaxation in our DFT code, 7 runs (75 atoms): 17 to 36 s each on one H200.", "HSE06 relaxation in our DFT code, 3 runs (75 atoms): 625 to 819 s each on 16 vCPUs (AMD EPYC, Intel Xeon).", "HSE06 search for a lower electronic state in our DFT code, 3 runs (75 atoms): 33 to 42 s each on one H200.", "r²SCAN+rVV10 search for a lower electronic state in our DFT code, 5 runs (75 atoms): 194 to 1,310 s each on 16 vCPUs (AMD EPYC, Intel Xeon).", "screened hybrid single point in our DFT code (75 atoms): 23 s on one H200.", "screened hybrid single point with a search for a lower electronic state in our DFT code, 3 runs (75 atoms): 39 to 90 s each on one H200.", "rev-vdW-DF2 single point in our DFT code (75 atoms): 33 s on 16 vCPUs (AMD EPYC).", "rev-vdW-DF2 relaxation with a search for a lower electronic state in our DFT code, 4 runs (75 atoms): 59 to 443 s each on 16 vCPUs (AMD EPYC, Intel Xeon).", "r²SCAN+rVV10 spin–orbit single point in our DFT code (75 atoms): 12 s on one H100.", "r²SCAN+rVV10 spin–orbit single point with a search for a lower electronic state in our DFT code, 2 runs (75 atoms): 18 to 27 s each on one H200.", "r²SCAN+rVV10 spin–orbit single point with a search for a lower electronic state in our DFT code, 2 runs (75 atoms): 32 to 37 s each on one H100.", "HSE06 search for a lower electronic state in our DFT code (75 atoms): 34 s on one H100.", "screened hybrid single point with a search for a lower electronic state in our DFT code (75 atoms): 100 s on one H100."]}